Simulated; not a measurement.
{"formula": "UB2", "space_group": "P6/mmm", "property": "relaxed structure and ground state", "method": {"name": "RPBE", "program": "dft", "in_general": "The crystal is relaxed with density functional theory in a plane-wave PAW code, using RPBE, a GGA functional, with spin. DFT starts from a learned potential's guess (PET-MAD or PET-OMat) where that lies near the starting structure, and from the starting structure too where the guess goes far. A few collinear magnetic orders are tried wherever a moment survives, and the relaxation keeps the starting symmetry unless such an order lowers it. All this is at 0 K, for perfectly ordered crystals, without zero-point energy, spin–orbit coupling, a Hubbard U or long-range dispersion forces.", "caveats": ["Spin–orbit coupling, which is left out, splits the 5f bands of uranium, and DFT can miss strong correlation in them, so the real states at the Fermi level may be quite different."]}, "notes": ["Uranium has no stable isotope, so this crystal is radioactive."], "values": {"volume_Å3_per_atom": 11.22, "density_g_per_cm3": 12.81, "formation_energy_eV_per_atom": -0.593, "band_gap_eV": 0.0, "magnetic_order": "none"}, "structure": {"cell": {"a": 3.105, "c": 4.032}, "sites": [["U", "1a", 0, 0, 0], ["B", "2d", "1/3", "2/3", 0.5]], "relaxed_in": "RPBE", "starting_structure": "a measured one from the Crystallography Open Database", "before_relaxation": {"space_group": "P6/mmm", "cell": {"a": 3.13, "c": 3.989}, "sites": [["U", "1a", 0, 0, 0], ["B", "2d", "1/3", "2/3", 0.5]]}}, "measured": ["Measured at an unlisted temperature: a = 3.130 Å and c = 3.989 Å (Toth et al., Monatshefte für Chemie - Chemical Monthly, 1961; COD 1510847). The relaxed volume is 0.5% smaller."], "notes_on_the_results": {"notes": ["Relaxed UB₂: space group P6/mmm, 3 atoms in the primitive cell, 11.22 Å³ per atom, 12.81 g/cm³", "Neighbours: U has 12 B at 2.70 Å and 6 U at 3.10 Å. B has 3 B at 1.79 Å and 6 U at 2.70 Å.", "Formation energy: −0.593 eV per atom, from α-U (space group Cmcm) and α-rhombohedral B (space group R-3m).", "Magnetism: no moments. No lower state came from starting with parallel or opposed spins.", "Band gap (RPBE): none, so it is a metal. The density of states at the Fermi level, averaged over about 0.1 eV, is 0.87 per eV per atom. Spin–orbit coupling, which is left out, splits the 5f bands of uranium, and DFT can miss strong correlation in them, so the real states at the Fermi level may be quite different."]}, "run_times": {"this_calculation": ["RPBE single point, 11 runs: from 1 s (3 atoms, 1,089 k-points, light settings) to 11 s (6 atoms, 864 k-points, spin-polarised, light settings) on 4 vCPUs (AMD EPYC), summing to 41 s.", "RPBE relaxation, 2 runs (3 atoms): 5 s (1,296 k-points, 6 steps) and 12 s (7,497 k-points, 5 steps) on 4 vCPUs (AMD EPYC).", "RPBE single point with band energies (3 atoms, 1,690 k-points, bands at 444 k-points): 3 s on 4 vCPUs (AMD EPYC).", "Together these used 4.1 vCPU-minutes."]}}